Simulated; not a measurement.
{"formula": "Rb3NaHg2H8", "space_group": "P-3m1", "property": "band gap", "method": {"name": "HSE06, without phonons or spin–orbit coupling, but for the values that name the coupling", "program": "dft", "known_error": "In our tests on crystals other than halides to which it gave 4 to 6 eV, HSE06 missed 14 measured band gaps by 0.4 eV on average, nearly always too narrow, and 28 edges of absorption by as much, either way."}, "notes": ["HSE06's band edges were sought on its k-mesh, at points where the ground state's bands lie at or near their edges, and where its own levels pointed to a narrower gap. So a place that symmetry doesn't fix is usually taken from those bands, and is only rough.", "The change that spin–orbit coupling makes to the gap is from HSE06 made self-consistent with it.", "Coordinates of k are in the reciprocal axes of the conventional cell."], "values": {"band_gap_eV": 4.14, "gap_type": "indirect", "valence_top_at": "near k = (0.08, 0.08, 0)", "conduction_bottom_at": "near k = (0, 0, 0.13)", "least_direct_gap_eV": 4.19, "least_direct_gap_at": "Γ", "band_gap_with_spin_orbit_eV": 4.1, "least_direct_gap_with_spin_orbit_eV": 4.16}, "structure": {"cell": {"a": 6.128, "c": 8.129}, "sites": [["Rb", "1a", 0, 0, 0], ["Rb", "2d", "1/3", "2/3", 0.3257], ["Na", "1b", 0, 0, 0.5], ["Hg", "2d", "1/3", "2/3", 0.7676], ["H", "2d", "1/3", "2/3", 0.9803], ["H", "6i", 0.1763, 0.8237, 0.6741]], "relaxed_in": "r²SCAN", "starting_structure": "a calculated one from the Alexandria database"}, "ground_state": {"method": "r²SCAN", "program": "dft", "energy_above_hull_meV_per_atom": 25, "band_gap_eV": 3.55, "band_gap_with_spin_orbit_eV": 3.52, "magnetic_order": "none"}, "notes_on_the_results": {"notes": ["At their nearest, the two edges' k-points lie 0.20 Å⁻¹ apart."]}, "run_times": {"this_property": ["HSE06 single point with band energies, 2 runs (14 atoms, 18 k-points): 12 s (bands at 2 k-points) and 14 s (bands at 4 k-points) on 16 vCPUs (Intel Xeon).", "HSE06+SOC single point with band energies (14 atoms, 18 k-points, bands at 2 k-points): 1.8 min on 16 vCPUs (Intel Xeon).", "Together these used 35 vCPU-minutes."]}}